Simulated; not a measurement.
{"formula": "Na3Sc(PO4)2", "space_group": "C2/m", "property": "Bader charges", "method": {"name": "r²SCAN, with Bader's analysis of the density", "program": "our DFT code", "known_error": "In our tests on over 100 crystals, our DFT code's and VASP's mean charges of an element differed by 0.01 e in the median, and by about 0.3 e at most, in perchlorates, where our DFT code's match a calculation with all the electrons."}, "notes": ["A Bader charge is not an oxidation state: in a salt it's usually smaller, and in an alloy it also counts how the atoms share the space.", "Our own script averages the atoms' charges, and gives any maximum of the density on a bond between two like atoms of a non-metal or metalloid to those atoms.", "The remaining notes are on the crystal's structure and ground state.", "The gap in r²SCAN is typically 20 to 30% too narrow, by our tests."], "structure": {"cell": {"a": 8.644, "b": 5.449, "c": 6.997, "beta": 90.63}, "sites": [["Na", "2a", 0, 0, 0], ["Na", "4i", 0.311, 0, 0.7729], ["Sc", "2c", 0, 0, 0.5], ["P", "4i", 0.3462, 0, 0.2731], ["O", "4i", 0.2345, 0, 0.4432], ["O", "4i", 0.2565, 0, 0.0872], ["O", "8j", 0.0472, 0.2692, 0.7133]], "relaxed_in": "r²SCAN", "starting_structure": "a calculated one, made by putting other elements into a structure from the Materials Project or the Crystallography Open Database and relaxing it with the learned potential PET-OMat"}, "values": {"mean_charges_e": {"Na": 0.89, "Sc": 2.2, "P": 3.87, "O": -1.58}, "mean_basin_volumes_Å3": {"Na": 8.4, "Sc": 8.4, "P": 2.8, "O": 15.7}}, "ground_state": {"method": "r²SCAN", "program": "our DFT code", "energy_above_hull_meV_per_atom": 0, "magnetic_order": "none"}, "run_times": {"this_property": ["Our DFT code, r²SCAN single point with Bader charges (14 atoms, 240 k-points): 64 s on 4 vCPUs (Intel Xeon)."]}}